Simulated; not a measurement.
{"formula": "Ag2VO2(PO4)", "space_group": "C2/m", "property": "Seebeck coefficient against doping and temperature", "of": {"carriers": "electrons"}, "method": {"name": "Boltzmann equation at a constant relaxation time, on r²SCAN's bands with spin–orbit coupling", "program": "The DFT code and BoltzTraP2 26.3.1"}, "notes": ["BoltzTraP2 interpolated the bands from 170 k-points that symmetry leaves distinct, and misses further points near the edges by about 1 meV.", "Each mass is that of one parabolic band with as many electrons and the same conductivity or Seebeck coefficient.", "While one sign of carrier conducts, the coefficient depends on how the relaxation time changes with energy, and not on its length. The second set of values has scattering in proportion to the density of states, which in doped crystals missed measurements by more, nearly always falling short, and sometimes had the wrong sign.", "Doping only moves the Fermi level in the static crystal's bands, which is crude at 10²¹ per cm³. Phonon drag and polarons are left out, and whether the crystal can be so doped or so heated isn't calculated.", "The remaining notes are on the crystal's structure and ground state.", "r²SCAN puts Cu's and Ag's filled d levels too high, so such a compound's gap is typically 0.8 to 1.5 eV too narrow, and can close."], "caution": "Some of these results are doubtful; see the notes after them.", "structure": {"cell": {"a": 12.331, "b": 6.251, "c": 6.332, "beta": 90.43}, "sites": [["Ag", "8j", 0.1184, 0.2443, 0.1167], ["V", "4i", 0.3838, 0, 0.4111], ["P", "4i", 0.1523, 0, 0.6488], ["O", "4i", 0.0945, 0, 0.8614], ["O", "4i", 0.2769, 0, 0.678], ["O", "4i", 0.2979, 0, 0.2153], ["O", "4i", 0.4934, 0, 0.7062], ["O", "8j", 0.1186, 0.1983, 0.519]], "relaxed_in": "r²SCAN", "starting_structure": "a measured one from the Crystallography Open Database"}, "values": {"net_doping_per_cm3": [1e+18, 1e+19, 1e+20, 1e+21], "seebeck_coefficient_microvolt_per_K": {"300 K": [-759, -560, -361, -156], "600 K": [-796, -598, -399, -197], "900 K": [-816, -617, -418, -217]}, "seebeck_coefficient_with_scattering_by_density_of_states_microvolt_per_K": {"300 K": [-785, -586, -387, -180], "600 K": [-799, -601, -402, -194], "900 K": [-808, -610, -411, -207]}, "seebeck_coefficient_by_axis_microvolt_per_K": {"best conducting": {"300 K": [-760, -562, -362, -157], "600 K": [-795, -596, -398, -195], "900 K": [-814, -615, -416, -215]}, "second": {"300 K": [-747, -548, -349, -146], "600 K": [-789, -591, -392, -192], "900 K": [-816, -617, -419, -219]}, "third": {"300 K": [-729, -531, -334, -172], "600 K": [-872, -675, -477, -286], "900 K": [-887, -690, -491, -288]}}, "conductivity_over_relaxation_time_1e18_per_ohm_m_s": {"300 K": [0.0055, 0.055, 0.54, 5.3], "600 K": [0.0049, 0.049, 0.49, 4.8], "900 K": [0.0043, 0.043, 0.43, 4.1]}, "conductivity_over_relaxation_time_by_axis_1e18_per_ohm_m_s": {"best conducting": {"300 K": [0.015, 0.15, 1.5, 15], "600 K": [0.014, 0.14, 1.4, 13], "900 K": [0.012, 0.12, 1.2, 11]}, "second": {"300 K": [0.0011, 0.011, 0.11, 1.0], "600 K": [0.00093, 0.0093, 0.092, 0.88], "900 K": [0.0008, 0.008, 0.079, 0.76]}, "third": {"300 K": [0.00023, 0.0023, 0.022, 0.17], "600 K": [0.00028, 0.0028, 0.028, 0.3], "900 K": [0.00034, 0.0034, 0.035, 0.37]}}, "undoped_seebeck_coefficient_microvolt_per_K": {"900 K": -440}, "undoped_seebeck_coefficient_with_scattering_by_density_of_states_microvolt_per_K": {"900 K": -540}, "undoped_seebeck_coefficient_by_axis_microvolt_per_K": {"best conducting": {"900 K": -891}, "second": {"900 K": 945}, "third": {"900 K": 414}}, "undoped_conductivity_over_relaxation_time_1e18_per_ohm_m_s": {"900 K": 6e-05}, "undoped_conductivity_over_relaxation_time_by_axis_1e18_per_ohm_m_s": {"best conducting": {"900 K": 0.00013}, "second": {"900 K": 2.8e-05}, "third": {"900 K": 2.3e-05}}, "undoped_carriers_of_each_sign_per_cm3": {"900 K": 9500000000000000.0}, "fermi_level_above_the_conduction_band_bottom_eV": {"300 K": [-0.18, -0.12, -0.06, 0.01], "600 K": [-0.39, -0.27, -0.15, -0.02], "900 K": [-0.62, -0.44, -0.26, -0.07]}, "conductivity_mass_in_electron_masses": {"300 K": [5.2, 5.2, 5.2, 5.3], "600 K": [5.7, 5.7, 5.7, 5.9], "900 K": [6.5, 6.5, 6.6, 6.8]}, "seebeck_mass_in_electron_masses": {"300 K": [7.8, 7.8, 7.7, 6.5], "600 K": [5.2, 5.2, 5.2, 4.7], "900 K": [4.0, 4.0, 4.0, 3.7]}, "highest_power_factor_over_relaxation_time_1e10_W_per_m_K2_s": {"300 K": 13, "600 K": 19, "900 K": 20}, "doping_at_that_power_factor_per_cm3": {"300 K": 7e+20, "600 K": 1e+21, "900 K": 1e+21}, "seebeck_coefficient_at_that_power_factor_microvolt_per_K": {"300 K": -188, "600 K": -197, "900 K": -217}, "gap_of_these_bands_eV": 1.94}, "ground_state": {"method": "r²SCAN", "program": "dft", "energy_above_hull_meV_per_atom": 0, "magnetic_order": "none"}, "notes_on_the_results": {"notes": ["The electrons are so heavy that they may hop rather than move in bands, which the calculation assumes.", "The bands have a gap of 1.94 eV, against a gap of 2.00 eV without spin–orbit coupling.", "Within 0.3 eV of their bottom, the conduction bands have minima at a point near k = (0, 0.44, 0.27) (one valley) and at the zone-boundary point k = (0.5, 0.5, −0.5) (one valley, 0.12 eV higher). Here k is in the reciprocal axes of the conventional cell. Valleys with a barrier of under 15 meV between them count as one.", "The undoped values hang on the gap, and the coefficient above all on the assumption that electrons and holes have the same relaxation time. At 900 K they hold only for a perfect crystal, since a real one's defects can outnumber so few carriers. At 900 K the coefficient can be tens of μV/K off, since the sums count no state over 18 kT from the Fermi level. At 300 and 600 K the gap is too wide for the sums to give them.", "The values without an axis are for grains of all orientations side by side. In so low a symmetry the axes are the conductivity's principal ones, which are found anew at each doping and temperature. It can conduct under 5% as well along the third as it does at best, so the coefficient there is of little use.", "The highest power factor is sought among the dopings of 10¹⁷ to 10²¹ per cm³ that give the coefficient the carriers' own sign, and leave the Fermi level within 0.5 eV of the gap. At 600 and 900 K it is still rising at one of those limits."], "on_the_method": {"known_error": "In our only tests with gaps over 1 eV in r²SCAN, on three oxides and TiCoSb, whose gaps reach 2.2 eV, it fell short of all 14 measured coefficients, typically by a third."}}, "run_times": {"this_property": ["r²SCAN+SOC single point with band energies, 2 runs (20 atoms, 36 k-points): 30 s (bands at 46 k-points) and 89 s (bands at 164 k-points) on 16 vCPUs (AMD EPYC).", "BoltzTraP2, band interpolation and Boltzmann transport (20 atoms, 20 bands, 170 irreducible k-points): 6 s on 4 vCPUs (Intel Xeon).", "BoltzTraP2, band interpolation and search for valleys (20 atoms, 20 bands, 170 irreducible k-points): 2 s on 4 vCPUs (Intel Xeon).", "Together these used 32 vCPU-minutes."]}}